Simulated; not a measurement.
{"formula": "Y2RhAuGa4", "space_group": "Amm2", "property": "Bader charges", "method": {"name": "r²SCAN, with Bader's analysis of the density", "program": "our DFT code", "known_error": "In our tests on over 100 crystals, our DFT code's and VASP's mean charges of an element differed by 0.01 e in the median, and by about 0.3 e at most, in perchlorates, where our DFT code's match a calculation with all the electrons."}, "notes": ["A Bader charge is not an oxidation state: in a salt it's usually smaller, and in an alloy it also counts how the atoms share the space.", "Our own script averages the atoms' charges, and gives any maximum of the density on a bond between two like atoms of a non-metal or metalloid to those atoms.", "Electrons between the atoms, as in an electride, count as an atom's unless the density has a maximum there.", "The values leave out spin–orbit coupling."], "values": {"mean_charges_e": {"Y": 1.69, "Rh": -1.28, "Au": -1.46, "Ga": -0.16}, "mean_basin_volumes_Å3": {"Y": 15.3, "Rh": 22.2, "Au": 24.6, "Ga": 17.7}}, "structure": {"cell": {"a": 6.661, "b": 4.382, "c": 10.156}, "sites": [["Y", "2a", 0, 0, 0], ["Y", "2b", 0.5, 0, 0.172], ["Rh", "2a", 0, 0, 0.2868], ["Au", "2b", 0.5, 0, 0.8808], ["Ga", "4c", 0.1905, 0, 0.7122], ["Ga", "4c", 0.2977, 0, 0.4543]], "relaxed_in": "r²SCAN", "starting_structure": "a calculated one from the Open Quantum Materials Database"}, "ground_state": {"method": "r²SCAN", "program": "our DFT code", "energy_above_hull_meV_per_atom": 44, "magnetic_order": "none"}, "run_times": {"this_property": ["Our DFT code, r²SCAN single point with Bader charges (8 atoms, 600 k-points): 36 s on 4 vCPUs (AMD EPYC)."]}}